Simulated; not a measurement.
{"formula": "Sc2Co3Ni", "space_group": "P6_3/mmc", "property": "Bader charges", "method": {"name": "r²SCAN, with Bader's analysis of the density", "program": "our DFT code", "known_error": "In our tests on over 100 crystals, our DFT code's and VASP's mean charges of an element differed by 0.01 e in the median, and by about 0.3 e at most, in perchlorates, where our DFT code's match a calculation with all the electrons."}, "notes": ["A Bader charge is not an oxidation state: in a salt it's usually smaller, and in an alloy it also counts how the atoms share the space.", "Our own script averages the atoms' charges, and gives any maximum of the density on a bond between two like atoms of a non-metal or metalloid to those atoms.", "Electrons between the atoms, as in an electride, count as an atom's unless the density has a maximum there.", "The remaining notes are on the crystal's structure and ground state.", "r²SCAN puts the magnetic metals Cr, Fe and Co too low in energy beside many of their compounds, so one that has been made can seem unstable, most of all where that element is among its competing phases.", "r²SCAN can give a metal moments that are too large, or that the real one lacks, and can choose the wrong order."], "values": {"mean_charges_e": {"Sc": 1.48, "Co": -0.69, "Ni": -0.89}, "mean_basin_volumes_Å3": {"Sc": 10.7, "Co": 15.0, "Ni": 15.6}}, "structure": {"cell": {"a": 4.781, "c": 8.302}, "sites": [["Sc", "4f", "1/3", "2/3", 0.0694], ["Co", "6h", 0.8323, 0.6646, 0.25], ["Ni", "2a", 0, 0, 0]], "relaxed_in": "r²SCAN", "starting_structure": "a calculated one from the Alexandria database"}, "ground_state": {"method": "r²SCAN", "program": "our DFT code", "energy_above_hull_meV_per_atom": 6, "magnetic_order": "ferromagnetic"}, "notes_on_the_results": {"notes": ["The remaining notes are on the crystal's structure and ground state.", "The crystal lies 6 meV per atom above another structure of this formula, one from Alexandria in space group R-3m."]}, "run_times": {"this_property": ["Our DFT code, r²SCAN single point with Bader charges (12 atoms, 726 k-points, spin-polarised): 36 s on 16 vCPUs (Intel Xeon)."]}}